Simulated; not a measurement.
{"formula": "LaRhIn5", "space_group": "P4/mmm", "property": "Bader charges", "method": {"name": "r²SCAN, with Bader's analysis of the density", "program": "our DFT code", "known_error": "In our tests on over 100 crystals, our DFT code's and VASP's mean charges of an element differed by 0.01 e in the median, and by about 0.3 e at most, in perchlorates, where our DFT code's match a calculation with all the electrons."}, "notes": ["Sites are numbered by element in the order of the structure's list, and are given only where an element's atoms differ by 0.05 e or more.", "A Bader charge is not an oxidation state: in a salt it's usually smaller, and in an alloy it also counts how the atoms share the space.", "Our own script averages the atoms' charges, and gives any maximum of the density on a bond between two like atoms of a non-metal or metalloid to those atoms.", "Electrons between the atoms, as in an electride, count as an atom's unless the density has a maximum there."], "values": {"mean_charges_e": {"La": 1.24, "Rh": -0.99, "In": -0.05}, "charges_of_unlike_sites_e": {"In1": -0.45, "In2": 0.05}, "mean_basin_volumes_Å3": {"La": 22.9, "Rh": 22.0, "In": 24.8}}, "structure": {"cell": {"a": 4.708, "c": 7.628}, "sites": [["La", "1a", 0, 0, 0], ["Rh", "1b", 0, 0, 0.5], ["In", "1c", 0.5, 0.5, 0], ["In", "4i", 0, 0.5, 0.3082]], "relaxed_in": "r²SCAN", "starting_structure": "a calculated one from the Materials Project"}, "ground_state": {"method": "r²SCAN", "program": "our DFT code", "energy_above_hull_meV_per_atom": 0, "magnetic_order": "none"}, "run_times": {"this_property": ["Our DFT code, r²SCAN single point with Bader charges (7 atoms, 512 k-points): 11 s on 4 vCPUs (AMD EPYC)."]}}